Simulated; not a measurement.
{"formula": "Ag6TeO6", "space_group": "R-3", "property": "electronic permittivity and Born charges", "method": {"name": "HSE06 perturbation theory, with the ions held, on the structure from r²SCAN", "program": "dft", "known_error": "In our tests of HSE06 on 19 crystals without moments, the electronic permittivity was typically 2% from the measured one, and at worst 35% too low."}, "notes": ["The indices and the reflectance, at normal incidence, hold well below the gap and above the vibrations, and the polarisability is by Clausius and Mossotti's relation. A single permittivity is a mean over directions, and the single index and the reflectance follow from the mean electronic permittivity. The principal indices are listed lowest first, and the birefringence is their spread.", "Tensors have x along a and y in the plane of a and b, and a Born tensor is that of the atom at its site's listed position, with a row for each direction of the field.", "The structure's stability wasn't tested in HSE06.", "The values leave out spin–orbit coupling.", "The remaining notes are on the crystal's structure and ground state.", "r²SCAN puts Cu's and Ag's filled d levels too high, so such a compound's gap is typically 0.8 to 1.5 eV too narrow, and can close."], "caution": "Some of these results are doubtful; see the notes after them.", "values": {"electronic_permittivity": 5.24, "refractive_index": 2.29, "principal_refractive_indices": [2.279, 2.279, 2.308], "birefringence": 0.029, "reflectance_below_the_gap": 0.154, "electronic_polarisability_Å3_per_formula_unit": 26.0, "electronic_permittivity_tensor": [[5.2, 0, 0], [0, 5.2, 0], [0, 0, 5.33]], "born_charges_e": [{"site": "Ag", "mean": 1.21, "tensor": [[0.85, 0.03, 0], [0.13, 1.58, -0.36], [-0.11, -0.3, 1.21]]}, {"site": "Te", "mean": 5.29, "tensor": [[5.47, 0.6, 0], [-0.6, 5.47, 0], [0, 0, 4.93]]}, {"site": "O", "mean": -2.09, "tensor": [[-1.82, -0.15, -0.17], [-0.05, -2.43, -0.5], [-0.11, -0.5, -2.03]]}]}, "structure": {"cell": {"a": 10.262, "c": 6.113}, "sites": [["Ag", "18f", 0.0878, 0.277, 0.6272], ["Te", "3a", 0, 0, 0], ["O", "18f", 0.0869, 0.1768, 0.1897]], "relaxed_in": "r²SCAN", "starting_structure": "a guess, made by putting other elements into another crystal's structure, and relaxing or resizing it with learned potentials"}, "ground_state": {"method": "r²SCAN", "program": "dft", "energy_above_hull_meV_per_atom": 0, "magnetic_order": "none"}, "notes_on_the_results": {"notes": ["Where the gap without exact exchange is narrow or closed, as it is here, HSE06's electronic permittivity can be far off.", "The remaining notes are on the crystal's structure and ground state.", "The crystal's relaxation moved far from the starting structure."]}, "run_times": {"this_property": ["HSE06 single point (13 atoms, 54 k-points): 14 s on 16 vCPUs (AMD EPYC).", "HSE06 DFPT permittivity and Born charges with their ground state (13 atoms, 54 k-points, further k-points of its own for the field's response): 86 s on 16 vCPUs (AMD EPYC).", "Together these used 27 vCPU-minutes."]}}